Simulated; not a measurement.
{"formula": "AuGeF6", "space_group": "P-1", "property": "altermagnetism and spin splitting", "method": {"name": "r²SCAN+rVV10", "program": "dft", "known_error": "Its classing of a given order agreed with a second analysis for all 137 antiferromagnets in our tests, so it is as sure as the calculated order and structure."}, "notes": ["The values leave out spin–orbit coupling.", "The remaining notes are on the crystal's structure and ground state.", "Without a U, the gap in r²SCAN+rVV10 of a compound with moments on an open d shell can be several times too narrow.", "With spin–orbit coupling a gap in r²SCAN+rVV10 is usually too narrow, so it needn't be nearer the real one than the gap without.", "r²SCAN+rVV10 can choose the wrong magnetic order, or give one to a crystal that really has none."], "structure": {"cell": {"a": 4.89, "b": 5.039, "c": 5.246, "alpha": 112.45, "beta": 91.29, "gamma": 117.49}, "sites": [["Au", "1a", 0, 0, 0], ["Ge", "1f", 0.5, 0, 0.5], ["F", "2i", 0.1396, 0.6318, 0.3044], ["F", "2i", 0.2952, 0.1719, 0.7411], ["F", "2i", 0.4416, 0.181, 0.2735]], "relaxed_in": "r²SCAN+rVV10", "starting_structure": "a calculated one from the Alexandria database"}, "values": {"is_altermagnet": false, "largest_spin_moment_within_a_sphere_μB": 0.62}, "ground_state": {"method": "r²SCAN+rVV10", "program": "dft", "energy_above_hull_meV_per_atom": 0, "magnetic_order": "antiferromagnetic"}, "notes_on_the_results": {"notes": ["In the calculated order, spins are parallel out to 4.89 Å, and opposed in all of the Au–Au pairs at 5.04 Å and in all at 5.15 Å. The real crystal's pattern can be another.", "It isn't an altermagnet, since a translation takes one spin's atoms to the other's, which makes the two spins' bands the same at every k-point. None of the orders that were searched is one."]}}